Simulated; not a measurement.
{"formula": "Y2SiO4Se", "space_group": "Pbcm", "property": "band gap", "method": {"name": "HSE06, without phonons or spin–orbit coupling, but for the values that name the coupling", "program": "dft", "known_error": "In our tests on 150 semiconductors to which it gave 1 to 4 eV, HSE06 missed the measured gap by 0.3 eV on average, and was up to about 1 eV too narrow in ionic ones."}, "notes": ["Coordinates of k are in the reciprocal axes of the conventional cell."], "values": {"band_gap_eV": 3.6, "gap_type": "indirect", "valence_top_at": "Γ", "conduction_bottom_at": "zone-boundary point k = (0.5, 0, 0)", "least_direct_gap_eV": 3.65, "least_direct_gap_at": "zone-boundary point k = (0.5, 0, 0)", "band_gap_with_spin_orbit_eV": 3.59}, "structure": {"cell": {"a": 6.01, "b": 6.942, "c": 10.796}, "sites": [["Y", "4c", 0.1082, 0.25, 0], ["Y", "4d", 0.3688, 0.5292, 0.25], ["Si", "4c", 0.6128, 0.25, 0], ["O", "8e", 0.2244, 0.5693, 0.0315], ["O", "8e", 0.4467, 0.2396, 0.6201], ["Se", "4d", 0.0751, 0.8738, 0.25]], "relaxed_in": "r²SCAN", "starting_structure": "a calculated one from the Open Quantum Materials Database"}, "ground_state": {"method": "r²SCAN", "program": "dft", "energy_above_hull_meV_per_atom": 0, "band_gap_eV": 3.04, "magnetic_order": "none"}, "notes_on_the_results": {"notes": ["The gap with spin–orbit coupling is HSE06's, less the 0.01 eV that the coupling takes from the gap in r²SCAN on this structure."]}, "run_times": {"this_property": ["HSE06 single point with band energies (32 atoms, 18 k-points, bands at 6 k-points): 42 s on 16 vCPUs (AMD EPYC).", "r²SCAN+SOC single point with band energies (32 atoms, 24 k-points, with a search for the band edges over many further k-points): 49 s on 16 vCPUs (AMD EPYC).", "Together these used 24 vCPU-minutes.", "Of these, the runs added for a study of the band edges with spin–orbit coupling (methods run: r²SCAN+SOC) used 13 vCPU-minutes.", "A calculation may also rest on runs that weren't added for it."]}}